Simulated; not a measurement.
{"formula": "Mg2ZnO3", "space_group": "Cc", "property": "band gap", "method": {"name": "HSE06, without phonons or spin–orbit coupling, but for the values that name the coupling", "program": "dft"}, "notes": ["Coordinates of k are in the reciprocal axes of the conventional cell."], "caution": "The crystal's structure or ground state is in some doubt; see the notes after the results.", "structure": {"cell": {"a": 5.581, "b": 9.655, "c": 5.591, "beta": 109.63}, "sites": [["Mg", "4a", 0, 0.0829, 0], ["Mg", "4a", 0.0025, 0.251, 0.5004], ["Zn", "4a", 0.0031, 0.416, 0.0025], ["O", "4a", 0.3751, 0.0837, 0.1251], ["O", "4a", 0.3763, 0.2515, 0.6271], ["O", "4a", 0.3798, 0.4159, 0.1264]], "relaxed_in": "r²SCAN", "starting_structure": "a calculated one from the Alexandria database"}, "values": {"band_gap_eV": 4.16, "gap_type": "direct", "valence_top_at": "Γ", "conduction_bottom_at": "Γ", "least_direct_gap_eV": 4.16, "band_gap_with_spin_orbit_eV": 4.16}, "ground_state": {"method": "r²SCAN", "program": "dft", "energy_above_hull_meV_per_atom": 94, "band_gap_eV": 3.02, "magnetic_order": "none"}, "notes_on_the_results": {"notes": ["The valence bands are as high at the zone-boundary point k = (0, 1, 0), to within 0.01 eV.", "Spin–orbit coupling doesn't change the gap in r²SCAN on this structure, and so is taken not to change HSE06's.", "The remaining notes are on the crystal's structure and ground state.", "Another structure of this formula, one from the Materials Project in space group P-3m1, lies 60 meV per atom below the crystal."], "on_the_method": {"known_error": "In our tests on crystals other than halides to which it gave 4 to 6 eV, HSE06 missed 14 measured band gaps by 0.4 eV on average, nearly always too narrow, and 28 edges of absorption by as much, either way."}}, "run_times": {"this_property": ["HSE06 single point with band energies (12 atoms, 36 k-points, bands at 3 k-points): 20 s on 16 vCPUs (AMD EPYC).", "r²SCAN+SOC single point with band energies (12 atoms, 4×4×4 k-mesh, with a search for the band edges over many further k-points): 20 s on 16 vCPUs (AMD EPYC).", "Together these used 11 vCPU-minutes.", "Of these, the runs added for a study of the band edges with spin–orbit coupling (methods run: r²SCAN+SOC) used 5.3 vCPU-minutes.", "A calculation may also rest on runs that weren't added for it."]}}